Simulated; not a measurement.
{"formula": "RbC8", "space_group": "Fddd", "property": "sound speeds, the Debye temperature, and rough estimates of the thermal conductivity", "method": {"name": "Christoffel's equation for sound, starting from the crystal as relaxed in r²SCAN", "program": "VASP 6.6.1", "run_in": "r²SCAN", "by_quantity": ["Debye temperature, longitudinal speed of sound, transverse speed of sound: r²SCAN, from the elastic constants"], "in_general": "The elastic constants, from strained cells in the ground state's own method, give the speeds and the Debye temperature. Cahill's model gives the conductivity of a glass, and Slack's formula a rough one for the crystal, with no scattering calculated and the anharmonicity guessed from Poisson's ratio. In our test on 51 measured crystals, with r²SCAN's elastic constants, Slack's was typically off by a factor of 2.6, either way. The ground state's own program gives the stresses. Our own scripts fit the elastic constants to them, and apply the published formulas."}, "structure": {"origin_choice": 2, "cell": {"a": 4.95, "b": 8.574, "c": 22.634}, "sites": [["Rb", "8a", 0.125, 0.125, 0.125], ["C", "32h", 0.1251, 0.2917, 0], ["C", "32h", 0.1249, 0.2917, 0.5011]], "relaxed_in": "r²SCAN", "starting_structure": "a calculated one from the Alexandria database"}, "values": {"longitudinal_sound_speed_of_a_polycrystal_in_km/s": 8.99, "shear_sound_speed_of_a_polycrystal_in_km/s": 5.42, "Debye_mean_of_the_sound_speeds_in_km/s": 2.82, "highest_sound_speed_in_any_direction_in_km/s": 15.81, "lowest_sound_speed_in_any_direction_in_km/s": 1.29, "acoustic_impedance_of_a_polycrystal_in_MRayl": 22.6, "Debye_temperature_from_the_elastic_constants_in_K": 354, "least_lattice_thermal_conductivity_at_300_K_by_Cahill's_model_in_W/(m_K)": 1.41, "lattice_thermal_conductivity_at_300_K_by_Slack's_formula_in_W/(m_K)": null}, "notes_on_the_results": {"notes": ["Sound, from the elastic constants by VASP's r²SCAN: in a polycrystal 8.99 km/s lengthwise and 5.42 in shear, from a bulk modulus of 105 GPa, a shear modulus of 73.7 GPa and a density of 2.51 g/cm³. Its acoustic impedance is 22.6 MRayl.", "The three waves' speeds in km/s are 15.81, 10.40 and 1.29 along a; 15.81, 10.40 and 1.43 along b; 4.39, 1.43 and 1.29 along c. Over all directions they range from 1.29 to 15.81.", "Debye temperature: 354 K, from a mean speed of 2.82 km/s, which is over the single crystal's directions and weights the slowest waves most.", "Cahill's model gives 1.41 W/(m K) at 300 K for the conductivity that its lattice would have as a glass, which is roughly the least that it could have.", "In r²SCAN it is a metal, whose electrons carry and scatter heat, so Slack's estimate is left out."]}, "run_times": {"this_calculation": ["The learned potential PET-OMat, finite-difference Hessian to precondition DFT's relaxation, 6 runs (18 atoms): 9 to 15 s each on 4 vCPUs (AMD EPYC), summing to 67 s.", "VASP, r²SCAN relaxation in a fixed cell for the elastic constants, 6 runs (18 atoms, 12×12×12 k-mesh): from 51 min (3 steps) to 1.9 h (6 steps) on 32 vCPUs (AMD EPYC), summing to 7.6 h.", "Together these used 242 vCPU-hours."]}}